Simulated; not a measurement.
{"formula": "CaYRu2In4", "space_group": "Amm2", "property": "electric field gradients and quadrupole couplings", "method": {"name": "r²SCAN", "program": "dft", "known_error": "In our tests on 74 crystals, none a known magnet or with a U, 83 quadrupole couplings lay typically 10% from the measured ones, but small ones can be far off, and in four salts with nearly degenerate d orbitals Fe's Mössbauer splittings were mostly 1.6 to 3 times too large."}, "notes": ["The gradients are for atoms at rest. Vzz is the tensor's principal value of largest size. A coupling is the size of eQVzz/h, for the isotope's tabulated quadrupole moment Q (Stone, IAEA, INDC(NDS)-0833, 2021). A site's number counts its element's sites in the structure's order.", "Spin–orbit coupling is left out, which can move the gradients at and beside In. In our tests it moved some heavy elements' by next to nothing, and Bi's in Bi₂Se₃ by over half.", "The gradients are those of the magnetic state, whose order, uneven filling of the orbitals or slight distortion can give a site a gradient or an asymmetry that the structure's symmetry forbids. Where it makes a site's atoms differ, the largest is given. An NQR line leaves out the hyperfine field of that order, which would split it."], "caution": "Some of these results are doubtful; see the notes after them.", "values": {"sites": {"Ca": {"Vzz_1e21_V_per_m2": -3.32, "asymmetry": 0.84, "isotope": "43Ca", "quadrupole_coupling_size_MHz": 3.28, "highest_NQR_line_MHz": 0.65}, "Y": {"Vzz_1e21_V_per_m2": 8.07, "asymmetry": 0.86}, "Ru1": {"Vzz_1e21_V_per_m2": -7.22, "asymmetry": 0.76, "isotope": "101Ru", "quadrupole_coupling_size_MHz": 80.3, "highest_NQR_line_MHz": 22.1}, "Ru2": {"Vzz_1e21_V_per_m2": -7.89, "asymmetry": 0.02, "isotope": "101Ru", "quadrupole_coupling_size_MHz": 87.8, "highest_NQR_line_MHz": 26.3}, "In1": {"Vzz_1e21_V_per_m2": -9.54, "asymmetry": 0.92, "Vzz_axis": "along a", "isotope": "115In", "quadrupole_coupling_size_MHz": 178, "highest_NQR_line_MHz": 27.5}, "In2": {"Vzz_1e21_V_per_m2": -9.53, "asymmetry": 0.47, "Vzz_axis": "along a", "isotope": "115In", "quadrupole_coupling_size_MHz": 178, "highest_NQR_line_MHz": 29.1}}}, "structure": {"cell": {"a": 8.588, "b": 3.94, "c": 10.377}, "sites": [["Ca", "2a", 0, 0, 0], ["Y", "2b", 0.5, 0, 0.1317], ["Ru", "2a", 0, 0, 0.28], ["Ru", "2b", 0.5, 0, 0.8409], ["In", "4c", 0.2052, 0, 0.7088], ["In", "4c", 0.2932, 0, 0.4157]], "relaxed_in": "r²SCAN", "starting_structure": "a calculated one from the Open Quantum Materials Database"}, "ground_state": {"method": "r²SCAN", "program": "dft", "energy_above_hull_meV_per_atom": 101, "magnetic_order": "ferromagnetic", "kind_of_order_is_decided_in_this_method": false}, "notes_on_the_results": {"notes": ["By Löwdin's projections, In1's p orbital along the axis of Vzz holds 0.79 electrons, and the two across it 0.70 each on average; In2's p orbital along the axis of Vzz holds 0.77 electrons, and the two across it 0.69 each on average. These counts move charge from anions to cations, so they compare only between sites with like neighbours, and to about 0.03 electron. In our tests an imbalance of under 0.2 electron followed the gradient poorly.", "At Ca, Y, Ru1 and Ru2, a coarser mesh of k-points may change the gradient by up to a quarter, or by 0.04 × 10²¹ V/m² where it is small.", "Where the asymmetry is near 1, Vzz's sign and axis say little.", "The remaining notes are on the crystal's structure and ground state.", "The magnetic order is undecided, since the lowest states are too close to rank with confidence. DFT often gives a metal weak moments that the real one lacks, so this one's may not be real.", "The ground state leaves out spin–orbit coupling, which is strong on Ru, and can change or remove the moments, and with them the order and any gap."]}, "run_times": {"this_property": ["r²SCAN single point with electric field gradients, 2 runs (8 atoms, spin-polarised): 71 s (1,024 k-points) and 1.9 min (2,304 k-points) on 16 vCPUs (AMD EPYC).", "r²SCAN single point (8 atoms, 576 k-points, spin-polarised): 54 s on 16 vCPUs (AMD EPYC).", "Together these used 63 vCPU-minutes."]}}